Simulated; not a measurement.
{"film": "amorphous SiO₂", "guest": "Be", "charge": "0", "method": "Plane-wave PAW DFT in our DFT code, at Γ, in fixed periodic cells with one added atom of the guest. Many starts were proposed by a learned potential, and r²SCAN found every structure here, with a cutoff of 330 eV, coarse grids and a held total spin. Energies are single points at those structures, with a free spin and the program's search for lower electronic states, in r²SCAN, r²SCAN+rVV10 and PBEsol at 570 eV, and in HSE06 and DD-PBE0 at 510 eV. (The cutoffs are smooth, and the program's warnings quote their upper ends, 10% higher.) Another method may prefer another site, spin or path than r²SCAN's. DD-PBE0 is PBE0 with 1/ε∞ of exact exchange, here 0.47. A full shell with a wide gap was tested for a magnetic state only in r²SCAN. There is no spin–orbit coupling, and no thermal or zero-point term. A cell's highest filled and lowest empty Kohn–Sham levels are given where they lie at the guest, shifted for its images, which can put them outside the gap.", "cells": "The film is modelled by 6 periodic cells, with no surface, which were chosen from 12 for a low energy, a wide gap and few dangling bonds. First the learned potential PET-MAD-S 1.6 quenched them from the melt at a median rate of about 80 K/ps, with springs to keep hot anions from pairing. r²SCAN, in an earlier build of our DFT code, then aged each by keeping whichever of over 100 local disturbances lowered it, and r²SCAN+rVV10 relaxed it to zero stress. This record uses 4 of them.", "check_against_measurements": "This film and charge haven't been checked. In the method's main check, which it missed, singly charged ions' barriers in SiO₂ and As₂Se₃ were about a quarter too low. Six looser comparisons were from 56% too low to 31% too high, and four disputed or doubtful measurements were missed by factors of 2 to 9.", "known_errors": "Cells' barriers scatter by a median 21% of their mean. A missed chain leaves a barrier too high, and a missed site too low. Searched twice as hard from another seed, 11 barriers under 2.8 eV moved by a mean of 7% (37% at worst). Higher ones are usually too high: 11 moved by a mean of 12% (39% at worst), mostly downwards. The RPA, at r²SCAN's structures, differed from 113 full shells' barriers by a mean of 4%, and VASP's r²SCAN from 14 barriers by 1%. In cells four times as large, 9 barriers at charge +1 moved by a mean of 1.4%, and 3 other saddles weren't found again. Real films have rarer and deeper traps, and other defects, than a few small cells do.", "film_alone": {"atoms_in_a_cell": {"O": 72, "Si": 36}, "density_g_per_cm3": 2.24, "r²SCAN_permittivity_at_Γ_as_a_median_of_three_cells": {"static": 3.82, "optical": 2.14}, "gap_at_Γ_eV": {"r²SCAN": 6.39, "r²SCAN+rVV10": 6.27, "PBEsol": 5.66, "HSE06": 7.5, "DD-PBE0": 10.58}}, "definitions": "A cell's barrier is the highest top on the lowest chain of hops found that takes the guest from its lowest site to a site at least 10 Å away, and counts from the lowest site. The search, in r²SCAN, pulled the guest from the low sites in many directions, ran elastic bands between some of them, converged the saddles that mattered, and relaxed to both sides of each. The other methods were run only at the first site and r²SCAN's one or two highest tops, so they can miss their own highest. It's that atom's own barrier, with no field and no other defect. The charge is the whole cell's, and the barrier has no correction for its images. The film's strain energy is that of its atoms as they stand, with the guest taken away, over the untouched film. Its lasting change compares the last site with the first, each emptied and relaxed. Two of the film's atoms count as bonded up to 0.33 Å over their covalent radii's sum, unless both are Si, Ge, B or P and they share two or more N, O or C neighbours. A bond is listed as broken or made only if their distance also changes by over 0.5 Å, and a metal's contacts with metals, Si or Ge aren't listed.", "this_charge's_mean_energy_over_the_stablest_at_mid-gap_eV": {"r²SCAN": 0.0, "HSE06": 0.0}, "mean_barrier_eV": {"r²SCAN": 3.89, "r²SCAN+rVV10": 3.85, "PBEsol": 3.69, "HSE06": 4.0, "DD-PBE0": 4.14}, "methods_spread_percent_of_r²SCAN's": 12, "methods_agree_on_the_cells'_order": true, "rates": {"about": "log₁₀ of the rate a second of such a move, from each method's mean barrier, with an assumed prefactor of 10¹³ a second, no field, and the film and the charge unchanged. An error of 0.2 eV is 1.5 powers of ten at 400 °C.", "100 °C": {"r²SCAN": -39.5, "r²SCAN+rVV10": -39.0, "PBEsol": -36.8, "HSE06": -41.0, "DD-PBE0": -42.9, "r²SCAN's_slowest_and_fastest_cells": [-44.7, -36.4]}, "400 °C": {"r²SCAN": -16.1, "r²SCAN+rVV10": -15.8, "PBEsol": -14.6, "HSE06": -16.9, "DD-PBE0": -18.0, "r²SCAN's_slowest_and_fastest_cells": [-19.0, -14.4]}}, "by_cell": {"cell 1": {"search": "12 paths that a learned potential proposed, 314 pulls (60 of them drawing together atoms of the film that had lost a bond) and 28 bands met 249 sites and 50 converged saddles, in 18,852 force calls, of which the last 7,388 gained little or nothing.", "barrier_eV": {"r²SCAN": 3.76, "r²SCAN+rVV10": 3.71, "PBEsol": 3.69, "HSE06": 3.76, "DD-PBE0": 3.83}, "r²SCAN": {"lowest_site": {"film's_bonds_changed": {"broken": {"Si–O": 1}}, "neighbours_Å": "O 1.46, O 1.57, O 1.57", "guest's_Bader_charge_e": 1.76, "cell's_moment_μB": 0, "highest_filled_level": {"over_the_film's_valence_edge_eV": 2.3, "share_on_the_guest": 0.01}, "film's_strain_energy_eV": 7.95, "atoms_within_3.6_Å_of_the_guest_xyz": "O 1.14 -0.89 0.19; O -1.23 0.33 0.93; O -0.55 0.62 -1.34; Si -2.26 0.90 -0.57; Si 1.13 -2.35 -0.44; Si -1.30 0.45 2.57; O -0.42 -2.93 -0.45; Si -0.01 0.84 -2.88; O -2.87 -0.63 -0.97; O 0.21 0.38 3.10; O 1.96 2.49 -1.31; O 1.61 -2.35 -2.01; O 1.60 0.69 -3.04"}, "highest_top": {"distance_from_the_lowest_site_Å": 7.7, "film's_bonds_changed_since_then": {"made": {"Si–O": 1}}, "neighbours_Å": "O 2.20", "guest's_Bader_charge_e": 0.27, "cell's_moment_μB": 0.0, "guest's_Hirshfeld_moment_μB": 0.01, "highest_filled_level": {"over_the_film's_valence_edge_eV": 3.82, "share_on_the_guest": 0.7}, "film's_strain_energy_eV": 0.23, "atoms_within_3.6_Å_of_the_guest_xyz": "O -0.52 -0.57 2.06; O 1.22 1.41 1.86; Si 0.54 0.33 2.90; O -2.57 -1.35 0.77; O -2.16 -1.31 -1.81; O 2.22 -1.53 -1.55; O -1.23 1.27 -2.57; Si -1.41 -0.30 -2.85; O 0.06 -0.93 -3.11; Si -1.93 -1.40 2.22; Si 1.01 -2.06 -2.46"}, "hops": [{"top_eV": 3.7, "neighbours_at_the_top_Å": "O 1.52, O 1.75, Si 2.05, O 2.10", "next_site_eV": 1.6, "neighbours_there_Å": "O 1.46, O 1.78, Si 2.17", "guest_moves_Å": 2.2, "film's_largest_move_Å": 1.4, "lesser_sites_passed": 1}, {"top_eV": 3.66, "neighbours_at_the_top_Å": "O 1.57", "next_site_eV": 3.34, "neighbours_there_Å": "none (the nearest is O at 3.05)", "guest_moves_Å": 3.0, "film's_largest_move_Å": 1.2, "lesser_sites_passed": 1}, {"top_eV": 3.76, "neighbours_at_the_top_Å": "O 2.20", "next_site_eV": 3.47, "neighbours_there_Å": "none (the nearest is O at 2.71)", "guest_moves_Å": 5.4, "film's_largest_move_Å": 0.2, "lesser_sites_passed": 2}, {"top_eV": 3.67, "neighbours_at_the_top_Å": "none (the nearest is O at 2.49)", "next_site_eV": 3.21, "neighbours_there_Å": "none (the nearest is O at 3.03)", "guest_moves_Å": 5.7, "film's_largest_move_Å": 0.1}], "film's_bonds_changed_at_the_end": {"made": {"Si–O": 1}}, "lasting_change_in_the_film_eV": 0.0}}, "cell 2": {"search": "17 paths that a learned potential proposed, 364 pulls (58 of them drawing together atoms of the film that had lost a bond) and 14 bands met 257 sites and 71 converged saddles, in 17,929 force calls, of which the last 7,376 gained little or nothing.", "barrier_eV": {"r²SCAN": 3.87, "r²SCAN+rVV10": 3.82, "PBEsol": 3.75, "HSE06": 4.12, "DD-PBE0": 4.08}, "r²SCAN": {"lowest_site": {"film's_bonds_changed": {"broken": {"Si–O": 2}}, "neighbours_Å": "O 1.47, O 1.48, Si 2.33", "guest's_Bader_charge_e": 1.73, "cell's_moment_μB": 0, "highest_filled_level": {"over_the_film's_valence_edge_eV": 1.46, "share_on_the_guest": 0.13}, "film's_strain_energy_eV": 8.69, "atoms_within_3.6_Å_of_the_guest_xyz": "O 1.36 0.52 0.22; O -0.71 -0.33 -1.26; Si -1.05 -0.33 2.05; Si -2.10 -0.82 -1.82; Si 2.85 0.66 0.69; O 0.84 1.67 -2.78; O 0.78 3.23 -0.67; O -0.42 -1.46 3.05; O -3.30 -0.25 -0.87; O -1.71 0.86 2.98"}, "highest_top": {"distance_from_the_lowest_site_Å": 3.5, "film's_bonds_changed_since_then": {"made": {"Si–O": 2}}, "neighbours_Å": "O 2.06, O 2.19", "guest's_Bader_charge_e": 0.37, "cell's_moment_μB": 0.0, "guest's_Hirshfeld_moment_μB": 0.03, "highest_filled_level": {"over_the_film's_valence_edge_eV": 4.44, "share_on_the_guest": 0.65}, "film's_strain_energy_eV": 0.3, "atoms_within_3.6_Å_of_the_guest_xyz": "O 1.10 1.12 1.33; O -0.39 1.56 -1.48; O 2.92 0.59 -0.37; O -1.73 -1.52 2.06; Si 0.50 1.20 -2.82; Si 2.56 1.61 0.82; Si 0.28 1.74 2.62; O 0.46 -2.51 -2.03; O 0.32 -0.30 -3.29; O -0.41 0.45 3.29; O 0.82 -1.86 2.71; O -1.43 -3.07 -0.22; Si -0.59 -1.16 3.15; O -0.79 2.74 2.01; Si 0.05 -3.43 -0.79; Si -1.30 2.94 -1.61"}, "hops": [{"top_eV": 3.87, "neighbours_at_the_top_Å": "O 2.06, O 2.19", "next_site_eV": 3.17, "neighbours_there_Å": "none (the nearest is O at 3.55)", "guest_moves_Å": 6.5, "film's_largest_move_Å": 1.4, "lesser_sites_passed": 4}, {"top_eV": 3.82, "neighbours_at_the_top_Å": "O 1.57", "next_site_eV": 1.46, "neighbours_there_Å": "O 1.40, Si 2.12", "guest_moves_Å": 4.0, "film's_largest_move_Å": 1.5, "lesser_sites_passed": 1}], "film's_bonds_changed_at_the_end": {"broken": {"Si–O": 1}, "made": {"Si–O": 2}}, "lasting_change_in_the_film_eV": 0.0}}, "cell 3": {"search": "6 paths that a learned potential proposed, 270 pulls (68 of them drawing together atoms of the film that had lost a bond) and 8 bands met 190 sites and 28 converged saddles, in 11,453 force calls, of which the last 7,689 gained little or nothing.", "barrier_eV": {"r²SCAN": 4.28, "r²SCAN+rVV10": 4.24, "PBEsol": 4.03, "HSE06": 4.46, "DD-PBE0": 4.79}, "r²SCAN": {"lowest_site": {"film's_bonds_changed": {"broken": {"Si–O": 2}, "made": {"Si–Si": 1}}, "neighbours_Å": "O 1.47, O 1.48, O 1.67", "cell's_moment_μB": 0, "film's_strain_energy_eV": 8.63, "atoms_within_3.6_Å_of_the_guest_xyz": "O 1.28 -0.69 0.26; O -0.38 0.94 -1.08; O -1.29 -0.72 0.78; Si 0.04 0.81 -2.60; Si -1.68 -2.16 0.06; Si 2.79 -0.30 0.50; Si -1.84 -0.18 2.27; O -1.73 -1.94 -1.51; O -1.10 1.22 2.52; O 1.05 2.38 1.78; O 1.67 0.60 -2.78; O 3.01 1.32 0.47; O -0.55 -3.27 0.35; O -0.66 -0.49 -3.36; O -3.53 0.69 -0.06"}, "highest_top": {"distance_from_the_lowest_site_Å": 2.6, "film's_bonds_changed_since_then": {"broken": {"Si–O": 1, "Si–Si": 1}, "made": {"Si–O": 1}}, "neighbours_Å": "O 1.47, O 1.52, Si 2.33, Si 2.39", "guest's_Bader_charge_e": 1.64, "cell's_moment_μB": 0.0, "guest's_Hirshfeld_moment_μB": 0.02, "highest_filled_level": {"over_the_film's_valence_edge_eV": 1.89, "share_on_the_guest": 0.22}, "lowest_empty_level": {"over_the_film's_valence_edge_eV": 4.16, "share_on_the_guest": 0.18}, "film's_strain_energy_eV": 8.66, "atoms_within_3.6_Å_of_the_guest_xyz": "O 1.27 -0.26 0.68; O -0.75 -0.89 -0.99; Si 0.38 1.36 -1.86; Si -2.26 0.30 0.70; Si -0.23 -2.43 -0.99; Si 2.27 -1.36 0.10; O 1.39 -2.43 -0.79; O -1.06 2.04 -2.12; O -2.12 0.49 2.30; O -2.68 1.70 0.04; O -0.85 -3.07 0.35; O -0.35 -1.86 2.62; O 1.60 2.40 -1.56; O 0.79 0.49 -3.18; O 3.35 -0.66 -0.89; O -3.42 -0.84 0.47"}, "hops": [{"top_eV": 3.46, "neighbours_at_the_top_Å": "O 1.51, O 1.62, O 1.65", "next_site_eV": 1.09, "neighbours_there_Å": "O 1.49, O 1.49, O 1.70", "guest_moves_Å": 3.7, "film's_largest_move_Å": 1.5, "lesser_sites_passed": 3}, {"top_eV": 2.8, "neighbours_at_the_top_Å": "O 1.51, O 1.59, O 1.83, Si 2.11", "next_site_eV": 1.54, "neighbours_there_Å": "O 1.48, O 1.75, Si 2.13", "guest_moves_Å": 1.7, "film's_largest_move_Å": 1.4, "lesser_sites_passed": 3}, {"top_eV": 4.28, "neighbours_at_the_top_Å": "O 1.47, O 1.52, Si 2.33, Si 2.39", "next_site_eV": 1.65, "neighbours_there_Å": "O 1.49, O 1.72, Si 2.08", "guest_moves_Å": 2.1, "film's_largest_move_Å": 1.3, "lesser_sites_passed": 1}, {"top_eV": 2.38, "neighbours_at_the_top_Å": "O 1.52, O 1.71, O 1.97, Si 2.04", "next_site_eV": 0.8, "neighbours_there_Å": "O 1.49, O 1.51, O 1.72", "guest_moves_Å": 1.3, "film's_largest_move_Å": 2.3, "lesser_sites_passed": 2}, {"top_eV": 3.59, "neighbours_at_the_top_Å": "O 1.41, O 1.45", "next_site_eV": 1.22, "neighbours_there_Å": "O 1.46, O 1.47, Si 2.31", "guest_moves_Å": 2.5, "film's_largest_move_Å": 3.0, "lesser_sites_passed": 2}, {"top_eV": 4.17, "neighbours_at_the_top_Å": "O 1.58", "next_site_eV": 1.04, "neighbours_there_Å": "O 1.45, O 1.49, O 1.75", "guest_moves_Å": 6.3, "film's_largest_move_Å": 2.3, "lesser_sites_passed": 6}], "film's_bonds_changed_at_the_end": {"broken": {"Si–O": 2, "Si–Si": 1}, "made": {"Si–O": 2}}, "lasting_change_in_the_film_eV": 0.0}}, "cell 4": {"search": "10 paths that a learned potential proposed, 372 pulls (81 of them drawing together atoms of the film that had lost a bond) and 12 bands met 199 sites and 49 converged saddles, in 16,071 force calls, of which the last 7,120 gained little or nothing.", "barrier_eV": {"r²SCAN": 3.66, "r²SCAN+rVV10": 3.62, "PBEsol": 3.3, "HSE06": 3.68, "DD-PBE0": 3.86}, "r²SCAN": {"lowest_site": {"film's_bonds_changed": {"broken": {"Si–O": 2}, "made": {"Si–Si": 1}}, "neighbours_Å": "O 1.48, O 1.49, O 1.77", "cell's_moment_μB": 0, "film's_strain_energy_eV": 8.72, "atoms_within_3.6_Å_of_the_guest_xyz": "O 0.13 1.44 -0.33; O -0.65 -1.09 -0.77; O 0.81 -0.62 1.44; Si -0.31 -1.84 -2.11; Si 0.08 2.32 -1.67; Si -0.16 -1.03 2.73; Si 2.43 -0.18 1.73; O -1.60 -1.45 2.21; O -3.12 0.32 1.03; O 3.23 -0.62 0.41; O 2.26 1.36 2.11; O 1.24 -2.35 -2.11; O -0.90 1.65 -2.83; O -3.01 0.91 -1.63"}, "highest_top": {"distance_from_the_lowest_site_Å": 8.8, "film's_bonds_changed_since_then": {"broken": {"Si–O": 2, "Si–Si": 1}, "made": {"Si–O": 2}}, "neighbours_Å": "O 1.45, O 1.54, O 1.55", "guest's_Bader_charge_e": 1.76, "cell's_moment_μB": 0, "film's_strain_energy_eV": 10.86, "atoms_within_3.6_Å_of_the_guest_xyz": "O -0.60 1.28 -0.32; O 1.53 -0.07 -0.19; O -0.14 -1.22 0.94; Si 2.05 -1.31 0.76; Si -0.55 2.35 0.84; Si -1.59 -1.75 1.45; O 0.72 2.12 1.84; O -2.62 -1.79 0.16; Si 3.12 0.22 -0.82; O -1.85 2.16 1.81; O 2.13 -1.27 2.34; O 0.66 -2.14 -2.67; O -2.32 -0.80 2.53; O -0.88 -3.27 -1.02; O 2.68 -0.23 -2.38"}, "hops": [{"top_eV": 3.44, "neighbours_at_the_top_Å": "O 1.40, O 1.58", "next_site_eV": 0.97, "neighbours_there_Å": "O 1.48, O 1.48, Si 2.32", "guest_moves_Å": 4.1, "film's_largest_move_Å": 1.6, "lesser_sites_passed": 4}, {"top_eV": 3.61, "neighbours_at_the_top_Å": "O 1.42, O 1.69, O 2.10", "next_site_eV": 0.66, "neighbours_there_Å": "O 1.47, O 1.48, O 1.65", "guest_moves_Å": 3.4, "film's_largest_move_Å": 1.2, "lesser_sites_passed": 1}, {"top_eV": 3.39, "neighbours_at_the_top_Å": "O 1.46, O 1.60, O 1.66", "next_site_eV": 1.54, "neighbours_there_Å": "O 1.43, O 1.55, O 1.59", "guest_moves_Å": 2.2, "film's_largest_move_Å": 1.9, "lesser_sites_passed": 1}, {"top_eV": 3.18, "neighbours_at_the_top_Å": "O 1.45, O 1.56, O 1.73", "next_site_eV": 1.4, "neighbours_there_Å": "O 1.46, O 1.49, O 1.62", "guest_moves_Å": 2.2, "film's_largest_move_Å": 2.2, "lesser_sites_passed": 1}, {"top_eV": 3.66, "neighbours_at_the_top_Å": "O 1.45, O 1.54, O 1.55", "next_site_eV": 0.86, "neighbours_there_Å": "O 1.47, O 1.47, O 1.72", "guest_moves_Å": 2.7, "film's_largest_move_Å": 2.4, "lesser_sites_passed": 2}, {"top_eV": 2.98, "neighbours_at_the_top_Å": "O 1.40, O 1.55", "next_site_eV": 2.75, "neighbours_there_Å": "O 1.42, O 1.62, O 1.68", "guest_moves_Å": 4.8, "film's_largest_move_Å": 2.8, "lesser_sites_passed": 2}], "film's_bonds_changed_at_the_end": {"broken": {"Si–O": 1, "Si–Si": 1}, "made": {"Si–O": 2}}, "lasting_change_in_the_film_eV": 0.0}}}, "doubts": ["Some of these results are doubtful; see the notes after them."], "notes_on_the_results": {"doubts": ["At the highest top in cell 3, the state in r²SCAN, r²SCAN+rVV10, HSE06 and DD-PBE0 has opposite spins on different atoms, but the structure was found without spin.", "In cell 4 the guest leaves the film damaged, so a lower way probably exists, which may be a collective one."]}, "run_times": ["further relaxations at one charge, in r²SCAN at the searches' cutoff, in our DFT code, 4 runs (109 atoms): 777 to 1,042 s each on 8 vCPUs (AMD EPYC).", "a stretch of the search for hops, in r²SCAN at the searches' cutoff, in our DFT code, 4 runs (109 atoms): 5,598 to 6,719 s each on 8 vCPUs (AMD EPYC).", "searches for saddles and their ends with a learned potential, and not DFT, 8 runs (109 atoms): 200 to 647 s each on one shared H100.", "saddles from proposed paths, in r²SCAN at the searches' cutoff, in our DFT code, 4 runs (109 atoms): 3,836 to 14,559 s each on 8 vCPUs (AMD EPYC, Intel Xeon).", "a stretch of the search for hops, in r²SCAN at the searches' cutoff, in our DFT code, 9 runs (109 atoms): 174 to 8,481 s each on 16 vCPUs (AMD EPYC, Intel Xeon, Intel Xeon 6975P-C).", "bands that could complete a lower chain, in r²SCAN at the searches' cutoff, in our DFT code, 3 runs (109 atoms): 20 to 79 s each on one H100.", "single points in r²SCAN, with the search for lower states, in our DFT code, 12 runs (108 to 109 atoms): 34 to 3,289 s each on 8 vCPUs (AMD EPYC, Intel Xeon).", "single points in r²SCAN, then r²SCAN+rVV10, then PBEsol, with the search for lower states, in our DFT code, 12 runs (109 atoms): 54 to 1,558 s each on 8 vCPUs (AMD EPYC, AMD EPYC 9755, Intel Xeon).", "single points in HSE06, then DD-PBE0, with the search for lower states, in our DFT code, 9 runs (109 atoms): 140 to 1,978 s each on 16 vCPUs (AMD EPYC, Intel Xeon).", "relaxations of the film with the guest taken out, in r²SCAN at the searches' cutoff, in our DFT code, 4 runs (108 atoms): 230 to 994 s each on 4 vCPUs (Intel Xeon).", "single points in HSE06, then DD-PBE0, with the search for lower states, in our DFT code, 3 runs (109 atoms): 19 to 26 s each on one H100."]}